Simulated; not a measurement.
{"formula": "YScO2S", "space_group": "P4mm", "property": "lattice thermal conductivity", "of": {"temperature_K": 600}, "method": {"name": "the phonons' Boltzmann equation with three-phonon, four-phonon and isotope scattering, and wave-like tunnelling between branches, on forces from r²SCAN", "program": "The DFT code, phono3py 4.13 and FourPhonon 1.3, with our own scripts for the force constants", "known_error": "In our test of r²SCAN near 300 K on 44 crystals that are bonded in three dimensions, it lay typically 13% above single crystals' measured values and 50% above polycrystals', and one in ten was off by a factor of 2."}, "notes": ["The crystal is taken as perfectly ordered, and any mixing of its elements on one kind of site, as in a solid solution, would usually lower the conductivity, and greatly if their masses differ widely.", "The conductivity is a mean over directions, for the perfect lattice as it is at 0 K, whether or not that survives to this temperature.", "The force constants were fitted to the forces in 138 randomly displaced supercells, with Born charges found by perturbation theory with r²SCAN.", "The strongest bonds set the cubic forces' share, which says little of a loosely held atom.", "The carriers' medians are weighted by the heat that each mode carries, and that of the free path needn't be the product of the other two. These medians follow whichever modes still carry the heat, so more scattering can raise them.", "Branches are counted from the lowest at each wavevector.", "The phonons' mesh has 2,475 wavevectors, and a listed mode's share of the heat is that of all its equivalent wavevectors together. The modes nearest Γ also stand for the longer waves that the mesh misses, so their shares, and those of the lowest frequencies, depend on the mesh.", "Tunnelling between branches is in the conductivity, and is left out of the shares of the heat and of the medians.", "Wavevectors q are in the reciprocal axes of the conventional cell.", "The remaining notes are on the crystal's structure and ground state.", "The gap in r²SCAN is typically 20 to 30% too narrow, by our tests."], "caution": "Some of these results are doubtful; see the notes after them.", "values": {"conductivity_W_per_m_K": 6.7, "conductivity_by_axis_W_per_m_K": {"a": 7.7, "b": 7.7, "c": 4.8}, "isotopically_pure_conductivity_W_per_m_K": 6.7, "conductivity_in_100_nm_grains_W_per_m_K": 4.9, "conductivity_by_axis_within_one_100_nm_grain_W_per_m_K": {"a": 6.0, "b": 6.0, "c": 2.7}, "frequency_below_which_heat_is_carried_in_100_nm_grains_cm-1": {"50%": 93, "90%": 381}, "percent_of_heat_by_the_lowest_three_branches_in_100_nm_grains": 74, "lattice_thermal_diffusivity_mm2_per_s": 2.9, "isochoric_heat_capacity_MJ_per_m3_K": 2.3, "heat_carriers": {"median_free_path_nm": 23, "median_speed_km_per_s": 3.4, "median_lifetime_ps": 6.2, "percent_of_heat_capacity_that_carries_half_the_heat": 1.6}, "frequency_below_which_heat_is_carried_cm-1": {"50%": 76, "90%": 306}, "percent_of_heat_by_frequency_cm-1": {"0 to 50": 31, "50 to 100": 36, "100 to 150": 15, "150 to 200": 3, "200 to 250": 2, "250 to 300": 3, "300 to 350": 2, "350 to 400": 2, "400 to 450": 3, "over 450": 4}, "percent_of_heat_by_branch": {"1": 35, "2": 27, "3": 19, "4": 2, "5": 1, "6": 1, "7 to 15": 15}, "modes_that_carry_the_most_heat": [{"branch": 1, "at": "q = (1/15, 0, 1/11)", "equivalent_wavevectors": 8, "frequency_cm-1": 28, "speed_km_per_s": 4.1, "lifetime_ps": 52, "percent_of_heat": 3.5}, {"branch": 3, "at": "q = (1/15, 0, 1/11)", "equivalent_wavevectors": 8, "frequency_cm-1": 47, "speed_km_per_s": 6.3, "lifetime_ps": 17, "percent_of_heat": 2.6}, {"branch": 3, "at": "q = (1/15, 0, 0)", "equivalent_wavevectors": 4, "frequency_cm-1": 42, "speed_km_per_s": 7.1, "lifetime_ps": 18, "percent_of_heat": 2.1}, {"branch": 1, "at": "q = (1/15, 0, 0)", "equivalent_wavevectors": 4, "frequency_cm-1": 13, "speed_km_per_s": 2.5, "lifetime_ps": 140, "percent_of_heat": 2.1}, {"branch": 1, "at": "q = (1/15, 1/15, 1/11)", "equivalent_wavevectors": 8, "frequency_cm-1": 31, "speed_km_per_s": 4.2, "lifetime_ps": 32, "percent_of_heat": 2.0}, {"branch": 3, "at": "q = (0, 0, 1/11)", "equivalent_wavevectors": 2, "frequency_cm-1": 33, "speed_km_per_s": 6.3, "lifetime_ps": 47, "percent_of_heat": 1.9}, {"branch": 2, "at": "q = (1/15, 0, 1/11)", "equivalent_wavevectors": 8, "frequency_cm-1": 29, "speed_km_per_s": 4.2, "lifetime_ps": 20, "percent_of_heat": 1.4}, {"branch": 1, "at": "q = (0, 0, 1/11)", "equivalent_wavevectors": 2, "frequency_cm-1": 11, "speed_km_per_s": 2.0, "lifetime_ps": 300, "percent_of_heat": 1.2}], "heat_capacity_weighted_anharmonic_linewidth_percent_of_frequency": 3.1, "cubic_forces_at_classical_thermal_displacements_percent_of_harmonic": 20, "four_phonon_percent_of_heat_carrying_phonons_scattering": 13, "tunnelling_percent_of_conductivity": 4}, "structure": {"cell": {"a": 3.82, "c": 5.832}, "sites": [["Y", "1a", 0, 0, 0], ["Sc", "1b", 0.5, 0.5, 0.3408], ["O", "2c", 0.5, 0, 0.2156], ["S", "1b", 0.5, 0.5, 0.7695]], "relaxed_in": "r²SCAN", "starting_structure": "a calculated one from the Open Quantum Materials Database"}, "ground_state": {"method": "r²SCAN", "program": "dft", "energy_above_hull_meV_per_atom": 38, "magnetic_order": "none"}, "notes_on_the_results": {"notes": ["The conductivity would be 16% higher without four-phonon scattering, and 1% lower in the relaxation-time approximation.", "Our own correction for the longest sound waves, which phono3py's mesh samples poorly, gives 8% of the conductivity.", "The grains' walls are taken to scatter every phonon. The conductivity in grains includes 0.26 W/(m K) of tunnelling, which was calculated again with the walls' scattering added to the modes' widths. The values by axis within one grain include tunnelling.", "Tunnelling isn't calculated again for the mean values without four-phonon scattering and with one isotope of each element, but is held at 0.25 W/(m K).", "By the fitted force constants, the lowest optical mode at Γ is 142 cm⁻¹, moving the atoms mostly perpendicular to c, with 83% of its kinetic energy on S and 12% on Y; and the lowest mode of the waves that double the cell, at Z, is 39 cm⁻¹, moving the atoms mostly perpendicular to c, with 52% of its kinetic energy on Y, 20% on Sc, 17% on O and 12% on S. Under 40 cm⁻¹ the fit can be off by tens of cm⁻¹, and can hide a weak instability. A mode can be low because its atoms are heavy, so these shares needn't show which atom is held most loosely.", "A separate calculation of its harmonic spectrum, by frozen waves, found no imaginary mode at its own wavevectors."]}, "run_times": {"this_property": ["Drawing of randomly displaced supercells: 1 s on 4 vCPUs (AMD EPYC).", "r²SCAN single point, 142 runs: from 7 s (20 atoms, 8 k-points) to 25 s (30 atoms, 18 k-points) on 4 vCPUs (AMD EPYC), summing to 29 min.", "r²SCAN DFPT permittivity and Born charges with their ground state (5 atoms, 100 k-points, further k-points of its own for the field's response): 19 s on 4 vCPUs (AMD EPYC).", "phono3py and FourPhonon, phonon Boltzmann transport with three-phonon scattering and randomly sampled four-phonon processes, after a fit of force constants to given forces (5 atoms, 2,475 three-phonon q-points): 3.7 min on 16 vCPUs (AMD EPYC).", "Together these used 2.9 vCPU-hours."]}}